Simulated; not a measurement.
{"material": "bilayer CuSe₂Cl", "family": "bilayers of layered halides, oxides and other crystals", "design": {"layer": "CuSe2Cl"}, "joint": "bilayer CuSe₂Cl", "method": "Two layers in vacuum, at 0 K, with their atoms and lattice relaxed in r²SCAN+rVV10 (PAW, 500 eV, and 700 eV for the lattice). They are also pressed up to 1.2 Å closer and relaxed again, and the lower minimum is kept. Stiffnesses are those between the layers' centres of mass, with each plane of atoms free to move as a whole, and that for shear is the mean of two directions. The parted layers keep the joint's lattice. Where a crystal has two unlike gaps that alternate, only one is calculated. Band gaps are found on a k-mesh, where any spin–orbit shift is r²SCAN's, and any shift to HSE06 is interpolated from a mesh that may be coarser. Energies and forces have no spin–orbit coupling or dipole correction. No other stacking, magnetic order or charge-density wave is sought.", "check_against_measurements": {"summary": "The gap was compared with those of 43 bulk crystals (Crystallography Open Database), 36 of them with halogens outermost. On the 40 that gave a value it was 0.02 Å too wide on average, and 0.11 Å off in a change between two of them, against 1.0 Å for predicting none. Only three had gaps under 2 Å, which came out about 0.16 Å too narrow, and without them the error is 0.09 Å against 0.46. All but one had at most 8 atoms in a layer's cell, as only half of the list does. The comparison leaves out hydroxides, which are unchecked, and five layers with pnictogens outermost that had been compared earlier, one of which was 1.1 Å wider than its bulk crystal. The stiffnesses were compared with 13 crystals' each, nearly all from a bulk crystal's elastic constants or vibrations, which needn't be a bilayer's. A change in the shear stiffness was off by a factor of 2.3, against 2.7 for predicting none, and one in the normal stiffness by a factor of 2.6, which is no better than predicting none. Without that same pnictogen the factors are 1.5 and 1.9. The work of separation is unchecked.", "properties": {"gap between the layers": {"bar": "met", "least_change_taken_as_resolved": "0.35 Å"}}, "failed": {"normal stiffness": "an error in a change of 0.96 in the logarithm, against a bar of 0.25 and 0.88 for predicting no change"}}, "start": "The layers began as they lie in a library's structure of the crystal, in space group 14, which a learned potential had relaxed. Their gap began at 2.60 Å. Once relaxed, they were pressed 1.2 Å closer and relaxed again, which led to the same energy, within 0.002 J/m².", "spins": "The calculation has no spin polarisation, since parallel spins didn't lower the energy of one layer, as it began, by over 5 meV a cell.", "k_mesh": [11, 7], "values": {"normal_stiffness_GPa_per_nm": 55.4, "breathing_mode_per_cm": 36.8, "breathing_mode_share_of_rigid_motion": 0.97, "shear_stiffness_GPa_per_nm": 21.1, "shear_modes_per_cm": [16.8, 26.9], "gap_between_outermost_nuclei_angstrom": 2.308, "nearest_atoms": "Se–Cl", "nearest_distance_angstrom": 3.36, "work_of_separation_J_per_m2": 0.283, "rigid_pull_angstrom_and_J_per_m2": [[-0.3615, 0.0557], [-0.1815, 0.0118], [-0.0015, 0.0], [0.1785, 0.0081], [0.3585, 0.0275], [0.5385, 0.0523], [0.7185, 0.0788], [0.8985, 0.1046], [1.0785, 0.1286]], "one_layer_as_it_lies_in_the_joint": {"method": "HSE06 plus r²SCAN's spin–orbit shift", "band_gap_eV": 1.82}, "bilayer": {"method": "HSE06 plus r²SCAN's spin–orbit shift", "band_gap_eV": 1.6}}, "structure_before_relaxing": {"lattice_angstrom": [[4.927, 0.0, 0.0], [0.0, 7.8262, 0.0], [0.0, 0.0, 22.68]], "symbols": ["Cu", "Se", "Se", "Cl", "Cl", "Se", "Se", "Cu", "Cu", "Cl", "Se", "Se", "Cl", "Cu", "Se", "Se"], "positions_angstrom": [[4.21, 5.193, 8.694], [2.585, 3.754, 9.68], [0.918, 3.761, 7.697], [3.002, 6.59, 7.307], [0.538, 6.59, 10.039], [3.381, 1.593, 9.648], [0.121, 1.6, 7.665], [1.746, 0.16, 8.651], [0.717, 5.514, 13.986], [1.925, 4.118, 15.373], [2.342, 6.954, 13.0], [4.009, 6.947, 14.983], [4.389, 4.117, 12.641], [3.181, 2.721, 14.029], [1.546, 1.288, 13.032], [4.806, 1.281, 15.015]], "layer": [0, 0, 0, 0, 0, 0, 0, 0, 1, 1, 1, 1, 1, 1, 1, 1]}, "structure": {"lattice_angstrom": [[4.8129, 0.0173, 0.0], [0.0275, 7.6246, 0.0], [0.0, 0.0, 22.68]], "symbols": ["Cu", "Se", "Se", "Cl", "Cl", "Se", "Se", "Cu", "Cu", "Cl", "Se", "Se", "Cl", "Cu", "Se", "Se"], "positions_angstrom": [[4.004, 5.168, 8.802], [2.418, 3.749, 9.808], [0.816, 3.745, 7.838], [2.832, 6.49, 7.36], [0.416, 6.505, 10.187], [3.215, 1.605, 9.793], [0.013, 1.613, 7.802], [1.623, 0.204, 8.776], [0.847, 5.281, 13.88], [2.018, 3.959, 15.322], [2.433, 6.7, 12.873], [4.034, 6.703, 14.844], [4.435, 3.943, 12.495], [3.2, 2.621, 13.905], [1.608, 1.219, 12.888], [4.81, 1.211, 14.88]], "layer": [0, 0, 0, 0, 0, 0, 0, 0, 1, 1, 1, 1, 1, 1, 1, 1]}, "run_times": ["r²SCAN+rVV10 single points, 2 runs (8 atoms): 13 to 80 s each on 16 vCPUs (AMD EPYC, Intel Xeon).", "r²SCAN+rVV10 relaxation of the lattice in the DFT code, 2 runs (16 atoms): 446 to 731 s each on 16 vCPUs (AMD EPYC).", "r²SCAN+rVV10 relaxation, 3 runs (8 to 16 atoms): 33 to 157 s each on 16 vCPUs (AMD EPYC, Intel Xeon).", "r²SCAN+rVV10 single points, 9 runs (16 atoms): 47 to 548 s each on 16 vCPUs (AMD EPYC).", "r²SCAN+rVV10 band edges, 4 runs (8 to 16 atoms): 17 to 32 s each on 16 vCPUs (AMD EPYC).", "r²SCAN spin–orbit band edges (8 atoms): 90 s on 16 vCPUs (AMD EPYC).", "HSE06 band edges, 2 runs (8 to 16 atoms): 277 to 715 s each on 16 vCPUs (AMD EPYC, Intel Xeon).", "r²SCAN spin–orbit band edges (16 atoms): 210 s on 60 vCPUs (Intel Xeon)."]}